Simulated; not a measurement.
{"formula": "Hf5S8", "space_group": "R-3m", "property": "optical response and colour of a metal", "method": {"name": "r²SCAN", "program": "dft", "known_error": "In our tests on 21 metals, its reflectance near 633 nm missed the measured one by 4 percentage points in the median, but by 19 to 28 in copper, TiN and AuAl₂, and in an earlier test by 38 in VN."}, "notes": ["The spectrum is that of independent particles, without local fields or spin–orbit coupling. The free electrons' damping isn't calculated, but taken as 0.1 eV. The transitions between bands are smeared by 0.1 eV, and their lifetimes, which would smooth peaks and dips, are left out.", "A reflectance is a flat surface's at normal incidence, and the colour is that of its mirror reflection in daylight. They and ε are means over polarisations. The film is free-standing and has that mean ε, and the sunlight is AM1.5G. The sphere is far smaller than the wavelength, and a value for a range is a mean over photon energy. The dip is the lowest clear local minimum from 390 to 750 nm, and its place is only rough.", "The lowest plasmon is taken as the first energy at which ε₁ rises through zero with an ε₂ under 2, or under 5 if that zero is sharp. The strongest peak of energy loss can lie far higher. Over 8 eV ε₁ often grazes zero, so the plasmon can be many eV wide, and another zero could have counted. Its energy hasn't been tested against measurement."], "caution": "The crystal's structure or ground state is in some doubt; see the notes after the results.", "values": {"unscreened_plasma_energy_of_free_electrons_eV": 3.99, "least_unscreened_plasma_energy_over_polarisations_eV": 3.76, "polarisation_of_plasmon_and_onset": "none, as they are those of the mean ε", "lowest_plasmon_eV": 20.66, "interband_onset_eV": null, "reflectance_percent": {"450 nm": 25, "550 nm": 13, "633 nm": 32, "650 nm": 37}, "permittivity_at_633_nm": {"ε1": -0.76, "ε2": 3.6}, "dip_in_reflectance": {"wavelength_nm": 550, "reflectance_percent": 13}, "interband_ε2": {"0.5 eV": 10, "0.75 eV": 5.3, "1 eV": 13, "1.25 eV": 13, "1.5 eV": 9.0, "2 eV": 3.1, "3 eV": 10, "5 eV": 4.7}, "plasmonic_quality_−ε1/ε2_at_633_nm": 0.21, "colour_CIELAB": {"L*": 48, "a*": 26, "b*": -15, "C*": 30}, "sunlight_absorbed_by_an_opaque_piece_percent": 57, "daylight_through_a_10_nm_film_percent": 76, "width_of_hyperbolic_range_eV": 0.0, "absorption_of_a_small_sphere_in_water_um2_per_um3": {"400 to 700 nm": 17, "700 to 1350 nm": 14}, "mean_interband_ε2_from_800_to_2500_nm": 9.8}, "structure": {"cell": {"a": 7.187, "c": 17.764}, "sites": [["Hf", "3a", 0, 0, 0], ["Hf", "3b", 0, 0, 0.5], ["Hf", "9d", 0.5, 0, 0.5], ["S", "6c", 0, 0, 0.2479], ["S", "18h", 0.1647, 0.8353, 0.5855]], "relaxed_in": "r²SCAN", "starting_structure": "a guess, made by putting other elements into another crystal's structure, and relaxing or resizing it with learned potentials"}, "ground_state": {"method": "r²SCAN", "program": "dft", "energy_above_hull_meV_per_atom": 0, "magnetic_order": "none"}, "notes_on_the_results": {"notes": ["The free electrons' plasma energy is 3.99 eV (4.1 across c and 3.8 along c). The mean ε₁ first rises through zero at 0.95 eV, but with an ε₂ of 10 that is too damped to count as a plasmon. The lowest zero that is sharp, or has little loss, is the plasmon at 20.66 eV. By axis, the lowest plasmons are: none under 8 eV (a zero at 0.91 eV is too damped) across c and 1.11 eV along c.", "Up to 8 eV, the mean ε₂ of the transitions between bands has local peaks of 17 at 1.1 eV, 11 at 3.1 eV and 9.4 at 6.8 eV. It is already over 1 at 0.3 eV, the lowest energy that is looked at, so no onset is given. A clear window, in which it stays under 1 just above the plasmon, is looked for only where the plasmon lies under 5 eV.", "At 633 nm, depending on the polarisation, it reflects 29% across c and 37% along c, a contrast of 9 points by the unrounded values.", "Between 0.5 and 5 eV, a small sphere of it in water absorbs with its most prominent peak at 1.85 eV, where its cross-section for each volume is 40 μm² per μm³ and ε is −2.0 + 3.7i for the polarisation that absorbs most. The sphere's plasmon needs ε₁ near −3.5 and a small ε₂.", "From 1.12 eV to 1.62 eV, ε₁ is negative for one polarisation and positive for another, and that is the widest of several such stretches. But to count as hyperbolic it has to be larger in size than ε₂ in both, and no such range is 0.05 eV wide. Within that stretch it comes nearest at 1.40 eV, where ε is −8.5 + 10i across c and 5.9 + 7.8i along c.", "The remaining notes are on the crystal's structure and ground state.", "Learned potentials relaxed some other structures of this formula and put them higher, and DFT didn't calculate them, so one may still be lower."]}, "run_times": {"this_property": ["r²SCAN single point with independent-particle optics (13 atoms, 6×6×6 k-mesh, 101 empty bands): 86 min on 4 vCPUs (AMD EPYC)."]}}